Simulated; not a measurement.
{"property": "capture of carriers at a defect's level", "host": "Hf₀.₅Zr₀.₅O₂ in hafnia's polar orthorhombic form, with Hf and Zr in alternate (001) planes", "formula": "HfZrO4", "space_group": "Pc", "defect": "F on a site of O next to Sr on a site of Hf", "symbol": "F_O–Sr_Hf", "level": "(+1/0)", "lies_on": "site 1 of O's 4 kinds (1 Hf and 2 Zr at a mean 2.11 Å in the crystal)", "series": ["Capture at the levels of F_O–Sr_Hf in Hf₀.₅Zr₀.₅O₂ in hafnia's polar orthorhombic form, with Hf and Zr in alternate (001) planes", "Capture at the (+1/0) level of F_O in Hf₀.₅Zr₀.₅O₂ in hafnia's polar orthorhombic form, with Hf and Zr in alternate (001) planes, alone and with a neighbouring defect", "Capture at the (+1/0) level of Sr_Hf in Hf₀.₅Zr₀.₅O₂ in hafnia's polar orthorhombic form, with Hf and Zr in alternate (001) planes, alone and with a neighbouring defect"], "method": "Every value is calculated by DFT, and not measured, in our plane-wave PAW DFT code. Each is under its method's name: the screened hybrid HSE06; DD-r²SCAN, which is r²SCAN with a share of 1/ε∞ = 0.205 of unscreened exact exchange; the middle-range hybrid HISS; or plain r²SCAN, whose gap is too narrow. The cell has 144 sites, on r²SCAN's lattice, with one mean-value k-point and smooth cutoffs centred on 510 eV (HSE06 and HISS) and 570 eV (DD-r²SCAN and r²SCAN). Each charge's start came from a search of many sites, shapes and spins in r²SCAN and HSE06, on an earlier build. HSE06 relaxed those starts. To find two states that a downhill path joins, one charge's structure is then given the other charge and relaxed. Each method relaxed both states at those spins, and followed each along the line through the minima, with closed shells kept unpolarised. Lower electronic states were searched for at both minima's structures, and not at the other points. The points take a looser SCF tolerance than the default, which moved a test's energy by under 0.2 meV. Where the carrier leaves its orbital on the defect, the difference of the two curves is extended as a straight line. Levels have Kumagai and Oba's correction (Phys. Rev. B 89, 195205), and count from that method's own band edges. The ions beyond the cell are added, as a second vibration that a point charge displaces, to the relaxation energies, Huang–Rhys factors, light, barriers and cross-sections. Cross-sections follow Alkauskas, Yan and Van de Walle (Phys. Rev. B 90, 075202), on each method's anharmonic curves. All take HSE06's electron–phonon coupling with the bands within 26 meV of the edge, uncorrected for the cell's charge, and a point charge's Sommerfeld factor at HSE06's harmonic mean mass. That analysis is by our own code. There is no spin–orbit coupling, dispersion term, vibrational entropy or narrowing of the gap by vibrations.", "lab_check": {"result": "This kind missed most of the marks that were set before it was compared with measurements. Only its levels passed. The figures are HSE06's, mostly for Si, Ge and GaN, and no gate oxide or silicon nitride was checked.", "levels": "Passed in HSE06 and DD-r²SCAN, and missed in the other two. 55 of 57 were found, and missed by 0.13 eV on average (10% of the gap), and by up to 0.67. DD-r²SCAN's missed by 0.13, HISS's by 0.18 and r²SCAN's by 0.28. Differences within a host missed by 0.14 eV, which is 90% of their mean size, though those over 0.2 eV had the right sign in 93% of pairs. The only three in oxides (Ga₂O₃ and ZnO) were all about 0.4 eV too shallow (34 to 71% of their depth). HSE06's gaps of GaN and AlN are 8% too narrow, and the other hybrids' 5 to 16% too wide. Oxides' gaps may be further off.", "relaxation_energies": "Missed. 20 were too large by 0.17 eV on average (53% of the measured mean), as an offset and not a factor, and the other hybrids' were larger still. In GaN about 0.07 eV of that comes from how the measured ones are defined. Changes within a host were good to 28%, and those over 0.1 eV had the right sign in 96% of pairs. Ten phonon energies were 37% too low, largely as they leave out the ions beyond the cell.", "light": "Missed. All 16 energies were too low, by 0.45 eV on average (17%; DD-r²SCAN's missed by 12% and HISS's by 11%) and by up to 1.3 in ZnO, though changes over 0.2 eV within a host all had the right sign. Ten widths in GaN were within 11% on average, but their order was unreliable.", "cross_sections": "Missed badly. 30 of 44 got a value. The 16 that release under three times their relaxation energy were off by a median factor of 10, and by up to 10⁵. The other 14 were off by a median factor of about 6,000, and by up to 10¹⁰ or more, nearly all too low, as were all 7 at attractive centres.", "barriers": "Missed. The cross-sections' own had a value for only 11, which missed by 0.02 eV on average, or as much as their size. Of the 16 classical barriers on the curves, 8 were under 0.1 eV, and the rest were 0.12 to 2.3 eV. So a high barrier or a small cross-section here doesn't show that the real capture is slow."}, "known_error": "A random sample, of 69 levels of 25 defects, was repeated in HSE06 in a cell about twice as large, at one k-point. In gaps over 2 eV the levels moved by 0.3% of the gap on average, the relaxation energies by 1.5% of their mean and the barriers by 5% of theirs. In narrower gaps those were 1.3%, 7% and 27%, the last mostly in a few cases. Cross-sections typically moved under twofold, but at worst by over 10⁵ (in Ge). By the later, fuller set of those repeats, about one in nine distances between the minima, and one in seven Huang–Rhys factors, moved by 10% or more. Searching 26 crossings in all coordinates changed their barriers by about 20% of their mean, and lowered 5 by over 0.1 eV. In a small cell, VASP's HSE06 repeated 172 sums of the two relaxation energies to 0.3% of their mean in the wider gaps, and to 0.5% in the narrower. In one more it ended in another electronic state, and was 55% higher. A barrier that rests on an extended curve is rough. Searching 61 defects again, with three times the random moves, found a lower state at 7 of their 183 stable charges (4%).", "definitions": "Q is the mass-weighted distance along the straight line from the higher charge's minimum (x = 0) to the lower's (x = 1). A charge's relaxation energy is its energy at the other's structure above its own minimum. Its phonon energy is from the cell's curvature along Q about that minimum, and its Huang–Rhys factor counts the phonons in its relaxation. A barrier on the curves is the least classical energy at which the two states meet, with the carrier at its band's edge. Tunnelling or a crossing off the line can make a real activation energy far lower, and a repulsive centre's field adds to it. Marcus's is (released − λ)²/4λ, for the mean relaxation energy λ, where the two are within twofold. A capture is inverted if it releases more than the final charge's relaxation energy. Light's energies are vertical ones, between the level and that band's edge. They're given where they lie in the gap and both charges keep the carrier on the defect, and don't show that it glows. A width is at half height, for a Gaussian. It takes one vibration along the line for all those in the cell, and so is narrower than they would give wherever soft and stiff ones both take part. A cross-section is for direct capture by many phonons alone, into one final structure, and is the coefficient over √(3kT/m), with the density-of-states mass. It leaves out capture through excited or hydrogen-like states, other vibrations, Auger capture and light, so a real one can be far larger. The carrier is taken to be in its band, though many oxides trap holes by themselves. A host's atom between the sites, with an empty site beside it, has sometimes just swung aside by about 1 Å, with its bonds whole. A small v is a vacancy.", "notes_with_values_in_HSE06_unless_they_name_another_method": ["In this host HSE06 traps a hole with no defect, about 0.35 eV from its band's edge. So a defect binds one only by as much as its level is deeper than that.", "Some of these results are doubtful; see the notes after them."], "band_gap_eV": {"HSE06": 5.62, "DD-r²SCAN": 6.33, "HISS": 6.49, "r²SCAN": 4.47}, "level_above_valence_band_eV": {"HSE06": 1.33, "DD-r²SCAN": 1.5, "HISS": 1.9, "r²SCAN": 0.31}, "distance_between_the_minima_u½Å": {"HSE06": 7.05, "DD-r²SCAN": 6.95, "HISS": 7.11, "r²SCAN": 7.12}, "longest_move_of_an_atom_Å": {"HSE06": 0.5, "DD-r²SCAN": 0.49, "HISS": 0.54, "r²SCAN": 0.46}, "part_of_each_relaxation_energy_from_ions_beyond_the_cell_eV": 0.29, "states": [{"charge": 1, "net_spin_μB": 0, "structure_in_HSE06": "One Sr lies on a 7-fold site of Hf, with 7 O at 2.33 to 2.84 Å and 1 F at 2.43 Å. One F lies 0.30 Å from a 3-fold site of O, with 2 Zr at 2.11 to 2.18 Å, 1 Sr at 2.43 Å and 4 O at 2.56 to 2.62 Å. Those two atoms are 2.43 Å apart. Of the host's other atoms, these have drawn together: O–O from 2.54 to 1.45 Å and Hf–O from 3.28 to 2.28 Å.", "relaxation_is_a_rough_one_from_an_extended_curve_in": "HSE06 and DD-r²SCAN", "relaxation_energy_eV": {"HSE06": 2.55, "DD-r²SCAN": 2.61, "HISS": 3.06, "r²SCAN": 1.17}, "phonon_energy_meV": {"HSE06": 33, "DD-r²SCAN": 34, "HISS": 36, "r²SCAN": 31}, "Huang_Rhys_factor": {"HSE06": 72.0, "DD-r²SCAN": 73.0, "HISS": 81.0, "r²SCAN": 32.0}}, {"charge": 0, "net_spin_μB": 1, "structure_in_HSE06": "One Sr lies on a 7-fold site of Hf, with 7 O at 2.32 to 3.05 Å and 1 F at 2.42 Å. One F lies 0.30 Å from a 3-fold site of O, with 2 Zr at 2.10 to 2.20 Å, 1 Sr at 2.42 Å and 4 O at 2.61 to 2.67 Å. Those two atoms are 2.42 Å apart.", "relaxation_is_a_rough_one_from_an_extended_curve_in": "HSE06, DD-r²SCAN, HISS and r²SCAN", "relaxation_energy_eV": {"HSE06": 4.35, "DD-r²SCAN": 4.44, "HISS": 4.82, "r²SCAN": 3.92}, "phonon_energy_meV": {"HSE06": 24, "DD-r²SCAN": 24, "HISS": 24, "r²SCAN": 21}, "Huang_Rhys_factor": {"HSE06": 170.0, "DD-r²SCAN": 180.0, "HISS": 190.0, "r²SCAN": 170.0}}], "electron_capture": {"reaction": "F_O–Sr_Hf(+1) + e⁻ → F_O–Sr_Hf(0)", "centre": "attractive", "energy_released_eV": {"HSE06": 4.28, "DD-r²SCAN": 4.83, "HISS": 4.6, "r²SCAN": 4.16}, "barrier_rests_on_an_extended_curve_in": "HSE06, DD-r²SCAN, HISS and r²SCAN", "barrier_on_the_curves_eV": {"HSE06": 0.0, "DD-r²SCAN": 0.01, "HISS": 0.0, "r²SCAN": "0.0 to 0.3, by where the extension begins"}, "Marcus's_barrier_eV": {"HSE06": 0.05, "DD-r²SCAN": 0.12, "HISS": 0.03}, "no_cross_section": "No usable electron–phonon coupling was obtained."}, "hole_capture": {"reaction": "F_O–Sr_Hf(0) + h⁺ → F_O–Sr_Hf(+1)", "centre": "neutral", "energy_released_eV": {"HSE06": 1.33, "DD-r²SCAN": 1.5, "HISS": 1.9, "r²SCAN": 0.31}, "Marcus's_barrier_eV": {"HSE06": 0.32, "DD-r²SCAN": 0.29, "HISS": 0.26}, "no_cross_section": "No usable electron–phonon coupling was obtained."}, "agreement_between_methods": {"the_level_lies": {"in the gap's lower half": "HSE06, DD-r²SCAN, HISS and r²SCAN"}, "the_lower_barrier_on_the_curves_is": {"the electron's": "HSE06, DD-r²SCAN and HISS"}, "the_electron's_capture_is": {"not inverted": "HSE06 and HISS", "inverted": "DD-r²SCAN and r²SCAN"}, "the_hole's_capture_is": {"not inverted": "HSE06, DD-r²SCAN, HISS and r²SCAN"}, "range_of_λ_among_the_hybrids_as_percent_of_its_mean": 13}, "atoms_in_HSE06": {"orbital_that_takes_the_carrier": "By Löwdin's projections at x = 0.4 and one k-point, which can make like atoms differ, it has 44% on O9 (mostly p) and 41% on O11 (mostly p), and 8% on the half of the atoms that is furthest from the defect.", "bonds_and_near_distances_that_change_most_Å_from_+1_to_0": ["Hf1–O12 2.282 → 3.075", "O9–O11 1.450 → 2.073", "Hf1–O11 2.625 → 2.201", "O9–Sr1 2.676 → 2.332", "O6–Sr1 2.841 → 3.051", "Hf2–O9 2.951 → 3.135"], "columns": "atom | place at x = 0, in Å from the defect's middle | move to x = 1, in Å | moments at x = 0 and 1, in μB | Bader charges likewise", "nearest_atoms": ["Sr1 | -0.38 -0.43 -1.07 | 0.07 -0.12 0.02 | 0.00 0.04 | 1.63 1.62", "F1 | 0.38 0.43 1.07 | -0.03 -0.03 0.01 | 0.00 0.00 | -0.82 -0.82", "Zr1 | -0.62 2.21 1.59 | -0.02 -0.02 -0.02 | 0.00 0.00 | 2.75 2.75", "Zr2 | 2.18 -0.70 1.57 | 0.00 -0.01 0.01 | 0.00 0.00 | 2.75 2.74", "O1 | -1.70 -1.75 0.33 | -0.01 0.00 0.02 | 0.00 0.00 | -1.36 -1.37", "O2 | 1.60 0.51 -1.90 | 0.04 -0.03 0.01 | 0.00 0.00 | -1.37 -1.36", "O3 | -1.91 -1.75 -2.39 | -0.01 -0.01 0.02 | 0.00 0.00 | -1.38 -1.38", "O4 | 0.96 -2.10 -2.35 | 0.02 -0.04 -0.02 | 0.00 0.00 | -1.38 -1.39", "O5 | 1.09 -1.97 0.33 | 0.02 -0.04 0.01 | 0.00 0.01 | -1.37 -1.37", "O6 | -2.11 0.92 0.73 | -0.11 0.09 0.01 | 0.00 0.00 | -1.38 -1.38", "O7 | 1.55 0.35 3.39 | 0.00 -0.01 0.00 | 0.00 0.00 | -1.37 -1.37", "O8 | 2.92 1.02 0.75 | -0.01 0.00 0.01 | 0.00 0.00 | -1.37 -1.37", "O9 | -1.44 1.89 -1.84 | 0.31 -0.39 0.07 | 0.00 0.56 | -0.75 -1.00", "O10 | 1.00 3.00 0.25 | 0.00 0.00 -0.01 | 0.00 0.00 | -1.40 -1.40", "Hf1 | -3.24 1.85 -0.69 | 0.28 0.22 -0.27 | 0.00 0.00 | 2.76 2.77", "O11 | -1.66 3.28 -2.23 | -0.13 0.14 -0.02 | 0.00 0.34 | -0.76 -1.17", "Hf2 | -0.15 4.40 -0.98 | -0.03 0.00 -0.04 | 0.00 0.00 | 2.78 2.78", "O12 | -4.69 0.59 0.54 | -0.20 -0.20 0.21 | 0.00 0.00 | -1.41 -1.38", "Zr3 | -3.23 4.44 -3.55 | 0.03 0.00 -0.01 | 0.00 0.02 | 2.74 2.73"]}, "curves_in_HSE06": {"columns": "x | Q in u½Å | the cell's energy in eV above its own minimum, of F_O–Sr_Hf(+1) | of F_O–Sr_Hf(0). Brackets mark a point that the curve leaves out, as one charge's electrons are changing their state there or before it, and a dash one that wasn't obtained.", "points": ["-0.50 | -3.50 | 2.651 | –", "-0.39 | -2.75 | 1.443 | –", "-0.27 | -1.94 | 0.633 | –", "-0.17 | -1.23 | 0.228 | (4.401)", "0.00 | 0.00 | 0.000 | (3.906)", "0.20 | 1.41 | 0.206 | 2.529", "0.40 | 2.82 | 0.675 | 1.351", "0.60 | 4.23 | 1.230 | 0.573", "0.80 | 5.64 | 1.716 | 0.138", "1.00 | 7.05 | (2.040) | 0.000", "1.20 | 8.47 | (2.273) | 0.132", "1.43 | 10.07 | (2.596) | 0.590", "1.67 | 11.75 | – | 1.407", "1.90 | 13.38 | – | 2.709"]}, "host_crystal": {"primitive_cell_Å": ["0.0000 5.0511 0.0000", "-0.0077 0.0000 5.0781", "5.2654 0.0000 -0.0080"], "supercell_matrix": [[-2, 1, -1], [1, -2, -1], [-1, -2, 1]], "nearest_image_Å": 12.5, "means_over_directions_in_r²SCAN": {"optical_permittivity": 4.88, "static_permittivity": 23.6, "mean_longitudinal_optical_phonon_meV": 83}, "masses_of_one_band_and_valley_in_HSE06": {"electron": {"density_of_states": 1.8, "harmonic_mean": 1.8}, "hole": {"density_of_states": 2.5, "harmonic_mean": 1.7}}}, "notes_on_the_results": {"notes_with_values_in_HSE06_unless_they_name_another_method": ["At the other charge's structure F_O–Sr_Hf(+1) has a lower electronic state than the one whose values are given: by 0.96 eV in HISS (net spin 0 μB) and 0.41 eV in r²SCAN (net spin 2 μB).", "F_O–Sr_Hf(0) is never the lowest charge (a negative U), by at least 0.25 eV: +1 and -1 are equal at 1.07 eV from the valence band's edge, though their lowest states and its own aren't all on one kind of site.", "In r²SCAN the relaxation energy of F_O–Sr_Hf(+1) is from a calculated point that the curves leave out, where the carrier has partly spread. The extended curve passes above it, at 1.44 eV, since the spreading lowers that point and the extension can overshoot."]}, "run_times": ["HSE06 relaxation and search for lower electronic states in our DFT code, 3 runs (144 atoms): 27 to 39 s each on one H100.", "HSE06 in our DFT code: both charges' relaxations, the points of both curves, and the searches for lower electronic states (144 atoms): 279 s on one H100.", "HSE06 relaxation of the perfect supercell, and band edges in the primitive cell, in our DFT code (144 atoms): 24 s on one H200.", "DD-r²SCAN in our DFT code: both charges' relaxations, the points of both curves, and the searches for lower electronic states (144 atoms): 359 s on one H100.", "DD-r²SCAN relaxation of the perfect supercell, and band edges in the primitive cell, in our DFT code (144 atoms): 31 s on one H200.", "HISS in our DFT code: both charges' relaxations, the points of both curves, and the searches for lower electronic states (144 atoms): 445 s on one H100.", "HISS relaxation of the perfect supercell, and band edges in the primitive cell, in our DFT code (144 atoms): 34 s on one H200.", "r²SCAN in our DFT code: both charges' relaxations, the points of both curves, and the searches for lower electronic states (144 atoms): 1,345 s on 32 vCPUs (AMD EPYC 9755).", "r²SCAN relaxation of the perfect supercell, and band edges in the primitive cell, in our DFT code (144 atoms): 30 s on 32 vCPUs (AMD EPYC)."]}